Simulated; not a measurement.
{"formula": "CePtIn", "space_group": "P-62m", "property": "phonon-limited electrical resistivity", "method": {"name": "An attempt at harmonic phonons and their coupling to each spin's electrons by linear response in PBEsol, without spin–orbit coupling", "program": "dft", "known_error": "It leaves out magnons and disorder of the spins, and in our tests it gave 0.24 to 0.79 times the measured resistivities of seven magnets that are ordered at 300 K, and Fe's current a polarisation of 21%, against 77% measured in a film (arXiv:2412.20531), but no crystal in those tests has f electrons among its bands."}, "notes": ["It's in PBEsol since we don't run r²SCAN's linear response on magnets.", "The remaining notes are on the crystal's structure and ground state.", "r²SCAN leaves the 4f electron of trivalent Ce at the Fermi level, which can make an insulator a metal. A partly filled 4f shell has several states in r²SCAN, and a calculation can end in one that is up to 0.1 eV per atom above the lowest.", "r²SCAN can give a metal moments that are too large, or that the real one lacks, and can choose the wrong order."], "caution": "The crystal's structure or ground state is in some doubt; see the notes after the results.", "structure": {"cell": {"a": 7.715, "c": 4.045}, "sites": [["Ce", "3f", 0.4131, 0, 0], ["Pt", "1a", 0, 0, 0], ["Pt", "2d", "1/3", "2/3", 0.5], ["In", "3g", 0.7497, 0, 0.5]], "relaxed_in": "r²SCAN", "starting_structure": "a calculated one from the Materials Project"}, "values": {"resistivity_300K_microohm_cm": null}, "ground_state": {"method": "r²SCAN", "program": "dft", "energy_above_hull_meV_per_atom": 0, "magnetic_order": "ferromagnetic", "kind_of_order_is_decided_in_this_method": false}, "notes_on_the_results": {"notes": ["No value is given. PBEsol loses its moments, so the response would be of another state than the ground state's. Either state may be the real one. PBEsol treats the f electrons of Ce as ordinary band electrons, which is wrong where they are nearly localised.", "The remaining notes are on the crystal's structure and ground state.", "Learned potentials relaxed some other structures of this formula and put them higher, and DFT didn't calculate them, so one may still be lower.", "The magnetic order is undecided, since the lowest states are too close to rank with confidence."]}, "run_times": {"this_property": ["PBEsol single point, 3 runs (9 atoms): from 11 s (54 k-points, spin-polarised) to 41 s (588 k-points, spin-polarised) on 4 vCPUs (AMD EPYC), summing to 69 s.", "PBEsol relaxation (9 atoms, 225 k-points, spin-polarised, 7 steps): 18 s on 16 vCPUs (AMD EPYC).", "Together these used 9.4 vCPU-minutes."]}}